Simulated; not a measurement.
{"material": "amorphous Hf₇₁Si₂₉ oxynitride with 43% N", "nominal_atomic_percent": {"Hf": 26.83, "N": 26.75, "O": 35.46, "Si": 10.96}, "how_its_cells_were_made": "The learned potential PET-MAD-S 1.6 cooled 6 melts of about 100 atoms (starting temperature 4200 to 4500 K) at 92 to 99 K/ps, with its pressure corrected to DFT's, to 45% of their starting temperature, and then to 300 K in a few ps. VASP, in r²SCAN+rVV10 without spin, then relaxed each glass's atoms and volume at 0 K. Springs kept the hot anions from pairing. So fast a quench leaves more disorder than a real glass has, and the composition may really crystallise or unmix.", "cell": "Number 2 of 6. One cell's values scatter about the glass's.", "atoms_in_the_cell": {"Hf": 28, "N": 28, "O": 36, "Si": 11}, "structure": {"method": "A learned potential's quench, last relaxed in r²SCAN+rVV10 by our DFT code.", "cubic_cell_side_angstrom": 10.859, "positions_angstrom": {"Hf": [[6.33, 1.16, 3.94], [2.73, 0.65, 1.8], [1.03, 3.45, 6.18], [8.69, 5.49, 10.7], [9.67, 8.47, 9.44], [6.27, 1.01, 7.37], [3.2, 9.58, 7.82], [0.64, 4.99, 8.95], [7.29, 10.29, 1.49], [6.57, 8.02, 4.15], [6.23, 4.36, 5.5], [3.2, 4.79, 0.8], [3.48, 3.21, 3.9], [0.68, 3.13, 1.0], [5.64, 1.92, 10.42], [1.2, 5.92, 3.62], [0.38, 0.58, 7.39], [4.0, 4.43, 7.78], [10.63, 10.76, 0.78], [9.68, 8.55, 3.26], [6.89, 6.92, 7.72], [6.25, 4.44, 2.41], [10.04, 0.83, 3.95], [2.63, 1.84, 9.46], [8.36, 3.72, 8.02], [9.6, 6.08, 5.98], [8.77, 9.17, 6.42], [0.96, 7.2, 0.53]], "N": [[4.47, 2.63, 8.76], [4.94, 10.6, 8.26], [0.57, 6.75, 5.58], [8.95, 7.43, 7.59], [7.81, 8.0, 2.44], [5.53, 3.06, 3.72], [9.27, 10.33, 2.28], [1.11, 5.14, 1.52], [1.84, 3.69, 10.18], [9.9, 2.65, 2.8], [7.17, 1.5, 1.67], [2.95, 6.48, 4.75], [7.21, 5.12, 9.26], [5.95, 6.03, 4.14], [4.38, 5.61, 9.7], [7.42, 1.98, 9.24], [3.94, 5.03, 2.7], [10.24, 4.37, 7.1], [4.0, 8.61, 9.56], [8.41, 4.18, 1.54], [0.31, 9.03, 10.76], [10.39, 6.51, 10.03], [5.21, 0.8, 5.63], [2.09, 5.08, 7.24], [6.52, 5.98, 0.83], [9.66, 1.85, 0.27], [3.24, 7.07, 0.84], [5.37, 3.74, 0.51]], "O": [[4.25, 3.99, 5.75], [8.61, 7.68, 4.81], [9.99, 5.36, 3.83], [8.23, 7.71, 10.78], [3.67, 0.96, 3.58], [7.0, 2.87, 6.7], [1.35, 1.17, 0.25], [0.42, 7.62, 2.54], [1.9, 10.86, 8.64], [9.85, 1.48, 8.43], [3.38, 9.67, 1.66], [6.56, 8.41, 9.0], [3.87, 1.18, 0.19], [10.32, 9.67, 7.77], [0.02, 1.59, 5.66], [9.71, 4.07, 9.68], [8.17, 1.12, 4.51], [4.56, 7.84, 3.13], [2.49, 2.81, 1.99], [8.9, 10.47, 10.21], [7.78, 5.26, 6.59], [10.04, 9.81, 4.88], [6.13, 10.57, 10.6], [6.66, 8.29, 6.15], [7.79, 4.14, 4.03], [7.79, 10.68, 7.12], [6.3, 10.06, 3.24], [1.46, 2.35, 7.83], [2.7, 7.77, 7.18], [5.71, 8.5, 0.97], [1.99, 6.58, 9.61], [0.85, 0.34, 2.59], [5.4, 5.67, 7.09], [1.53, 4.05, 4.32], [2.71, 10.42, 5.97], [2.67, 2.09, 5.49]], "Si": [[3.52, 7.08, 9.96], [3.57, 0.74, 5.28], [8.86, 1.22, 9.71], [2.13, 6.59, 6.24], [9.14, 4.16, 3.16], [8.64, 2.4, 1.51], [5.46, 9.52, 9.46], [7.05, 7.51, 1.04], [5.87, 5.08, 10.38], [4.16, 8.29, 1.59], [4.28, 6.28, 3.79]]}}, "density": {"method": "The volume that VASP's r²SCAN+rVV10 gave after the learned potential's quench.", "known_error": "It was 4% from the measured density (root mean square) in 45 oxide glasses and dense films.", "g_per_cm3": 8.14}, "thermal_conductivity": {"method": "Calculated by the harmonic theory of Allen and Feldman, in r²SCAN+rVV10 without spin, by our plane-wave PAW DFT code. That relaxed the cell's atoms again at its volume, to 0.003 eV/Å, and found its force constants by perturbation theory, at 500 eV and Γ. They were interpolated to 4×4×4 wavevectors, with the long-ranged forces of the Born charges. A mode's diffusivity sums its couplings to the others by the heat flux, and we gave that sum's delta function a Gaussian's standard deviation of 1.2 meV, which is four spacings of the lower half of the modes. The modes have Bose–Einstein statistics, and the structure is frozen at every temperature. Anharmonicity, the long free paths of sound waves, any electrons' heat and a film's interfaces are left out.", "known_error": "It usually reads low, and it failed its check on films. For about 55 bulk oxide glasses at room temperature, it gave a median 0.8 of the measured value, and 0.65 to 1.1 for eight in ten. About a quarter of those were measured as diffusivities, which we multiplied by our own heat capacities. For 19 oxide and nitride films the median was 0.8 too, but that range was 0.5 to 1.6, and it predicted the changes between one laboratory's films no better than assuming none. In–Zn and In–Ga–Zn oxides read 0.45 to 0.75, and no oxide of Hf or Zr could be checked. Other temperatures are nearly unchecked, and the cold values can be much lower still, as Si₃N₄'s was at 100 K.", "at_300_k_w_per_m_k": 0.733, "along_x_y_and_z_at_300_k_w_per_m_k": [0.717, 0.696, 0.785], "by_temperature_w_per_m_k": {"100 K": 0.355, "150 K": 0.488, "200 K": 0.593, "250 K": 0.673, "300 K": 0.733, "400 K": 0.811, "500 K": 0.856, "600 K": 0.884}}, "dielectric_response": {"method": "Perturbation theory in r²SCAN+rVV10 by our DFT code, on a shifted 2×2×2 mesh, with the ions' part from the harmonic modes at Γ. One soft mode can dominate that part in a cell.", "known_error": "These weren't themselves checked against measurements. In 356 oxide cells both constants were a median 2% above those of a method in VASP, whose static constant erred by about 25% against measured oxides. That one was 1.6 to 1.8 times too high for five of nine films with much La or Zr, and only 0.4 to 0.6 of the four highest measured constants, those of Nb₂O₅, SrTa₂O₆, LaLuO₃ and a bismuth borate.", "electronic_dielectric_constant": 4.95, "static_dielectric_constant": 18.1, "mean_born_charges_e": {"Hf": 4.84, "N": -2.97, "O": -2.5, "Si": 3.44}}, "run_times": ["r²SCAN+rVV10 relaxation, perturbation theory with a field and Allen–Feldman sums in our DFT code (103 atoms): 843 s on 16 vCPUs (AMD EPYC)."]}